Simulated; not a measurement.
{"formula": "SrCu2As2", "space_group": "I4/mmm", "property": "electron–phonon coupling and superconductivity", "method": {"name": "An attempt at harmonic phonons and their coupling to the electrons by linear response in r²SCAN, without spin–orbit coupling", "program": "dft", "known_error": "In our tests, several metals that have been made had an imaginary phonon in PBEsol, and of the 48 that didn't, three had one in r²SCAN."}, "notes": ["The remaining notes are on the crystal's structure and ground state.", "A real form can lie above another if it is made at high pressure or temperature. DFT can also misrank two forms, as r²SCAN puts rutile above anatase, and hcp Co above bcc."], "caution": "The crystal's structure or ground state is in some doubt; see the notes after the results.", "values": {"electron_phonon_coupling_lambda": null, "superconducting_temperature_K": null}, "structure": {"cell": {"a": 4.18, "c": 10.861}, "sites": [["Sr", "2a", 0, 0, 0], ["Cu", "4d", 0, 0.5, 0.25], ["As", "4e", 0, 0, 0.3699]], "relaxed_in": "r²SCAN", "starting_structure": "a calculated one from the Materials Project"}, "measured": ["The measured resistivity is 54 μΩ cm, in the basal plane, at 300 K, by a four-probe measurement, on a single crystal (Anand et al., arXiv:1112.2722, 2011).", "The measured Sommerfeld coefficient is 2.2 ± 0.2 mJ/K² per mole of formula units, below 3.5 K, by relaxation calorimetry, on a single crystal (Anand et al., arXiv:1112.2722, 2011).", "A measured resistivity includes scattering by defects, and in a magnet by spins.", "A measured coefficient includes the enhancement of the electrons' mass by phonons and by spin fluctuations."], "ground_state": {"method": "r²SCAN", "program": "dft", "energy_above_hull_meV_per_atom": 11, "magnetic_order": "none"}, "notes_on_the_results": {"notes": ["No value is given. In r²SCAN it has an imaginary harmonic phonon, of 5.2i meV at Γ. The crystal may distort, or be held by its atoms' own motion, or the functional may be wrong. Over the two modes of that frequency, Cu has 59% of the atoms' mean square displacement and As 41%. That displacement is 100% in the plane of a and b. Of the mean square motion between Cu and its nearest neighbours (As), 1% is along the bonds and the rest across them. For the linear response, the crystal was first relaxed again in r²SCAN, where its volume is 0.1% smaller.", "The remaining notes are on the crystal's structure and ground state.", "The crystal lies 11 meV per atom above another structure of this formula, one built by analogy with a form of SrCu₂Sb₂, in space group P4/nmm."]}, "run_times": {"this_property": ["r²SCAN single point, 2 runs (5 atoms): 4 s (128 k-points) and 19 s (864 k-points) on 4 vCPUs (Intel Xeon).", "r²SCAN relaxation (5 atoms, 400 k-points, 5 steps): 22 s on 4 vCPUs (Intel Xeon Platinum 8259CL).", "r²SCAN DFPT electron–phonon coupling with its ground state, Boltzmann resistivity and Eliashberg equations, stopped early after an imaginary phonon (5 atoms, 432 k-points, 16-point q-mesh): 61 s on 60 vCPUs (Intel Xeon).", "Together these used 64 vCPU-minutes."]}}